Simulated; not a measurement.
{"formula": "AgGaO2", "space_group": "P6_3/mmc", "property": "refractive index and optical absorption", "method": {"name": "r²SCAN by independent particles, moved to HSE06's gap, without excitons, local fields, phonons or spin–orbit coupling", "program": "dft", "known_error": "In our tests on 54 crystals with direct gaps over 1.2 eV, it missed the refractive index measured below the gap by 3% on average, while Abbe numbers were about a quarter too high, and absorption near the edge was often only half the measured."}, "notes": ["The onsets share the error of HSE06's gap. In our tests on 80 compounds of Cu or Ag, HSE06 missed the measured gap by 0.35 eV on average, and was usually too narrow.", "The remaining notes are on the crystal's structure and ground state.", "r²SCAN puts Cu's and Ag's filled d levels too high, so such a compound's gap is typically 0.8 to 1.5 eV too narrow, and can close."], "caution": "Some of these results are doubtful; see the notes after them.", "values": {"refractive_index_at_long_wavelengths": 2.23, "electronic_permittivity": 4.96, "refractive_index_at_589_nm": 2.31, "refractive_index_at_589_nm_by_polarisation": {"across c": 2.35, "along c": 2.23}, "birefringence_at_long_wavelengths": 0.091, "birefringence_at_589_nm": 0.117, "abbe_number": null, "onset_of_direct_absorption_at_1_per_μm_eV": 4.08, "onset_above_band_gap_eV": 2.02, "onset_of_direct_absorption_at_10_per_μm_eV": 4.41, "direct_absorption_at_589_nm_per_μm": 0, "efficiency_of_an_ideal_solar_cell_0.5_μm_thick_by_direct_absorption_percent": 0.1}, "structure": {"cell": {"a": 2.984, "c": 12.418}, "sites": [["Ag", "2c", "1/3", "2/3", 0.25], ["Ga", "2a", 0, 0, 0], ["O", "4f", "1/3", "2/3", 0.0808]], "relaxed_in": "r²SCAN", "starting_structure": "a calculated one from the Open Quantum Materials Database"}, "ground_state": {"method": "r²SCAN", "program": "dft", "energy_above_hull_meV_per_atom": 0, "magnetic_order": "none"}, "notes_on_the_results": {"notes": ["Every transition is moved up by 1.10 eV, which makes the least direct gap 3.41 eV, as in HSE06. The band gap in HSE06 is 2.06 eV, and without phonons nothing is absorbed between the two.", "The transition across r²SCAN's least direct gap, at Γ, is forbidden or nearly so: its Kane energy 2|p|²/m is under 0.01 eV. The first transition at that point whose mean Kane energy is 1 eV or more lies 0.85 eV higher.", "Direct absorption that is under 1 per μm, but can still matter in a thick piece, begins at the least direct gap of 3.41 eV.", "Some polarisation reaches 1 per μm at 4.05 eV, and at 4.43 eV all of them do, a spread of 0.38 eV. By axis, it is first reached at 4.05 eV across c and 4.43 eV along c.", "Up to 10 eV, the mean ε₂, smoothed, has a peak of 9.4 at 5.4 eV.", "The mean index rises by 0.0686 from 656 to 486 nm, for an Abbe number of 19.2, which doesn't count, since with phonons the crystal would absorb some of that light across its indirect gap.", "Sunlight (AM1.5G) offers 13.3 mA/cm² above the band gap of 2.06 eV, of which a film 500 nm thick on a mirror, with no reflection at its front, absorbs 0.1 by direct transitions. With only the radiative loss of a perfect absorber with that gap, a film's efficiency would be 0.1%. With so indirect a gap a real film also absorbs with a phonon's help, as silicon does, and could be far more efficient."]}, "run_times": {"this_property": ["HSE06 single point with band energies, 2 runs (8 atoms, 243 k-points): 14 s (bands at 4 k-points) and 16 s (bands at 1 k-point) on 16 vCPUs (AMD EPYC).", "r²SCAN single point with independent-particle optics, 2 runs (8 atoms, 300 k-points): 7 s (1 k-point for the optics, 12 empty bands) and 2.7 min (23 empty bands) on 4 vCPUs (Intel Xeon).", "Together these used 19 vCPU-minutes."]}}